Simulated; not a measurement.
{"material": "amorphous SiO₂/largely crystalline HfO₂ with an oxide layer of 50% Lu and 50% Nd", "family": "dipole layers between amorphous silica and largely crystalline hafnia", "design": {"dopant": "Lu", "codopant": "Nd", "share": 50}, "added_cations_1e14_per_cm2": {"Lu": 3.63, "Nd": 3.63}, "method": "Learned potentials made this structure. NEP89 quenched the two films, and PET-MAD relaxed them, and then, with every mass set to 25 u, melted the middle of the stack at 5000 K, held it at 3200 K for 4.5 ps, cooled it to 1400 K in 9 ps and then to 100 K, and relaxed it. r²SCAN in our DFT code at 500 eV (PAW, Γ point, dipole correction) then relaxed it for up to 12 steps, towards 0.12 eV/Å. Atoms tagged 0 stayed where the potentials put them, and those tagged 2 moved as one body. The undoped stacks' and crystalline oxides' values were calculated beforehand in our DFT code, with the same PAW files. A threshold shift is the vacuum step of a blank, which is the same stack with a layer of HfO₂, less this stack's. The learned potential is poor for open 4f shells, so it melted La in place of Nd, and only the DFT relaxation tells the two apart. There Nd is trivalent, with its 4f electrons held in the core, so their levels are left out of the gap.", "check_against_measurements": "This method missed its check: for six elements, differences between mean shifts were 0.32 V off, where 0.25 was allowed and predicting no change gives 0.44. That supports a large change's direction, and not its size. The other quantities are unchecked. No measured shift was compared for Lu. No measured shift was compared for Nd.", "limits": "There is no silicon channel, gate metal or fixed charge, and the layer was put at the interface by hand. The potentials have no explicit long-range electrostatics. PET-MAD's energies favour large dipoles more than r²SCAN's do, so it probably exaggerates differences between layers. The slab's free faces can set its gap. The melt's height is fixed by an assumed volume for each oxide, which the added thickness mostly repeats.", "note": "This is one small glass. Its step scatters from glass to glass by 0.6 to 1.2 V, depending on the layer, so only the mean of many is a prediction. A state's shares are as our DFT code divides it among the atoms, and another division would give other shares.", "caution": "Some of these results are doubtful; see the notes after them.", "zero_of_the_shifts": "The blank only adds HfO₂ to HfO₂, which should shift nothing, yet its vacuum step lies 0.26 ± 0.05 V from that of the stack with no layer, for an unknown cause. So the zero of these shifts is unsure by about that much, and those from the blank were mostly more negative than the measured ones.", "threshold_shift_of_all_cells_V": {"mean": -0.295, "standard_error": 0.064, "cells": 128, "mean_from_the_stack_with_no_layer": -0.03}, "r2SCAN": {"vacuum_step_hafnia_less_silica_eV": -1.229, "slab_gap_eV": 4.298, "highest_filled_state_shares": {"O": 0.9, "Si": 0.02, "Hf": 0.0, "Nd": 0.01, "Lu": 0.07}, "lowest_empty_state_shares": {"O": 0.4, "Si": 0.0, "Hf": 0.59, "Nd": 0.0, "Lu": 0.0}, "threshold_shift_V": -0.271, "largest_force_left_eV_per_angstrom": 0.11, "dopants": {"Lu": {"effective_coordination_number": 4.79, "oxygen_bond_angstrom": 2.164, "share_of_its_oxygens_on_Si": 0.5, "share_of_its_oxygens_on_Hf": 0.44}, "Nd": {"effective_coordination_number": 5.38, "oxygen_bond_angstrom": 2.378, "share_of_its_oxygens_on_Si": 0.46, "share_of_its_oxygens_on_Hf": 0.5}}, "Si_O_Si_bridges": 42, "oxygens_on_one_Si": 12, "O_O_bonds": 0}, "structure_from_the_learned_potentials": {"cell_angstrom": [10.5, 10.5, 29.0], "elements": "O Si O O O O Si O O O Si O O O Si O O Si O Si O Si O O O Si O Si Si O Si Si O O O O Si O O O O O Si O O O O O Si Si Si Si O O O O O O O O Si O O Si Si Si O O Si O Si O O Hf O Hf Hf Hf Hf O Hf O Hf Hf O O Hf O Hf O Hf O Hf O O Hf O O O Hf O Hf O O O O O O O O O O Hf O O O O O O O O O O O Hf Hf Hf O Hf O O Hf O O O O Hf O Hf O Hf O O O O O O O Nd O O O O O Nd Nd O O O Lu Lu Lu Nd Lu", "tags": "01010000100110100100010101110100001000111101111011010101101111101001001111221122122112121211222211111221222112212122211112221221111212111222212111111111111111111111", "positions_angstrom": [[2.121, 7.28, 5.058], [6.402, 8.608, 9.764], [10.264, 1.556, 7.793], [5.236, 5.485, 11.105], [2.691, 8.242, 7.548], [8.355, 8.876, 6.613], [4.831, 10.38, 5.942], [0.05, 10.174, 5.832], [5.102, 1.571, 14.272], [6.27, 8.581, 8.181], [0.687, 0.964, 6.57], [2.496, 9.22, 11.276], [1.254, 2.91, 10.002], [10.127, 7.461, 5.429], [1.678, 4.096, 14.526], [0.096, 8.623, 7.845], [5.405, 4.219, 6.208], [6.146, 5.588, 9.811], [1.073, 3.748, 7.398], [0.381, 2.865, 8.552], [3.674, 9.359, 5.364], [8.34, 3.31, 10.324], [3.021, 3.514, 5.535], [7.479, 9.664, 10.28], [0.8, 4.905, 5.074], [3.931, 5.896, 14.996], [4.223, 0.594, 11.95], [4.334, 0.378, 13.554], [0.868, 6.426, 5.642], [3.026, 6.78, 11.862], [1.425, 3.586, 5.823], [3.498, 0.993, 8.164], [4.831, 1.484, 5.468], [4.603, 10.494, 7.534], [7.414, 0.138, 12.731], [6.742, 6.724, 6.451], [9.913, 8.779, 6.383], [4.023, 2.496, 7.767], [3.31, 0.601, 9.677], [0.516, 7.891, 12.144], [5.22, 9.478, 13.655], [7.24, 4.425, 9.812], [6.857, 8.356, 6.695], [0.597, 5.342, 10.941], [9.827, 9.528, 14.703], [9.444, 3.438, 9.136], [6.904, 7.052, 10.062], [1.055, 6.288, 7.261], [1.836, 7.678, 11.261], [3.916, 5.436, 12.005], [1.317, 7.613, 8.151], [6.85, 9.278, 13.489], [0.813, 2.128, 5.42], [8.74, 6.738, 16.804], [2.126, 0.716, 7.312], [8.833, 3.886, 11.744], [1.134, 3.783, 12.938], [6.137, 9.443, 5.699], [7.69, 1.821, 10.552], [1.509, 7.411, 9.703], [3.808, 10.059, 10.806], [9.666, 0.215, 11.266], [3.061, 4.208, 11.384], [5.452, 5.758, 6.821], [8.093, 0.368, 11.217], [3.242, 7.932, 6.03], [4.287, 6.706, 6.215], [4.953, 8.989, 10.392], [4.372, 2.923, 6.224], [5.309, 5.519, 8.428], [1.443, 4.045, 11.256], [4.43, 5.304, 13.534], [0.419, 0.972, 16.671], [7.718, 5.819, 18.223], [2.51, 3.345, 21.921], [4.26, 4.759, 22.407], [4.261, 5.736, 18.235], [9.653, 3.429, 19.838], [4.26, 10.006, 22.42], [6.014, 5.871, 22.126], [5.948, 8.254, 19.795], [9.509, 3.341, 21.925], [0.76, 4.757, 22.407], [2.456, 8.205, 19.651], [4.376, 0.371, 16.658], [2.51, 0.619, 22.124], [9.546, 8.424, 19.859], [4.259, 8.632, 23.892], [0.704, 0.539, 18.668], [7.756, 3.384, 23.879], [4.209, 0.526, 18.719], [5.936, 7.063, 17.934], [9.511, 2.09, 23.508], [2.509, 8.593, 21.937], [4.257, 3.387, 23.877], [0.761, 10.005, 22.42], [8.104, 2.68, 15.159], [4.255, 7.164, 19.929], [0.797, 2.061, 19.951], [9.319, 0.849, 15.461], [5.914, 9.609, 18.309], [7.762, 4.757, 22.41], [0.76, 6.191, 23.937], [7.703, 9.716, 20.287], [4.261, 0.948, 23.937], [6.007, 3.347, 21.923], [6.008, 8.594, 21.937], [0.828, 4.533, 20.295], [7.733, 4.27, 20.268], [0.761, 0.947, 23.938], [0.763, 3.386, 23.877], [0.33, 4.15, 15.419], [2.51, 7.338, 23.516], [4.309, 4.574, 20.134], [7.766, 6.191, 23.94], [9.51, 0.614, 22.129], [6.012, 0.619, 22.126], [7.87, 7.165, 19.717], [7.599, 0.583, 16.556], [9.513, 9.685, 18.298], [2.408, 9.788, 18.418], [9.512, 5.869, 22.122], [9.508, 8.59, 21.935], [4.26, 6.192, 23.936], [5.887, 3.292, 19.836], [7.759, 10.004, 22.422], [6.011, 2.095, 23.507], [7.62, 8.014, 12.856], [2.487, 3.228, 19.734], [4.182, 2.056, 20.084], [2.785, 7.087, 17.907], [2.511, 2.096, 23.506], [4.288, 9.693, 20.28], [2.509, 5.871, 22.121], [2.288, 5.607, 14.872], [2.598, 4.457, 18.152], [7.714, 0.335, 18.495], [7.761, 0.946, 23.942], [9.512, 7.337, 23.516], [0.76, 8.632, 23.892], [6.012, 7.34, 23.518], [9.408, 4.634, 18.257], [7.756, 8.631, 23.893], [0.598, 7.284, 19.376], [2.729, 3.008, 15.004], [2.834, 0.096, 14.138], [9.162, 5.878, 13.745], [7.116, 8.967, 15.098], [0.674, 10.286, 12.832], [4.569, 5.043, 16.222], [4.215, 7.433, 15.287], [10.227, 1.624, 13.9], [6.152, 4.43, 18.161], [2.542, 1.735, 18.168], [9.145, 6.42, 11.601], [6.048, 2.548, 16.012], [6.142, 1.707, 18.589], [9.038, 1.738, 18.942], [0.693, 9.721, 20.321], [2.495, 1.23, 15.949], [5.328, 8.88, 16.247], [8.796, 7.64, 14.867], [0.813, 5.745, 17.342], [9.386, 3.691, 13.827]]}, "structure_after_r2SCAN": {"cell_angstrom": [10.5, 10.5, 29.0], "elements": "O Si O O O O Si O O O Si O O O Si O O Si O Si O Si O O O Si O Si Si O Si Si O O O O Si O O O O O Si O O O O O Si Si Si Si O O O O O O O O Si O O Si Si Si O O Si O Si O O Hf O Hf Hf Hf Hf O Hf O Hf Hf O O Hf O Hf O Hf O Hf O O Hf O O O Hf O Hf O O O O O O O O O O Hf O O O O O O O O O O O Hf Hf Hf O Hf O O Hf O O O O Hf O Hf O Hf O O O O O O O Nd O O O O O Nd Nd O O O Lu Lu Lu Nd Lu", "tags": "01010000100110100100010101110100001000111101111011010101101111101001001111221122122112121211222211111221222112212122211112221221111212111222212111111111111111111111", "positions_angstrom": [[2.121, 7.28, 5.058], [6.445, 8.495, 9.756], [10.264, 1.556, 7.793], [5.293, 5.459, 11.09], [2.691, 8.242, 7.548], [8.355, 8.876, 6.613], [4.831, 10.38, 5.942], [0.05, 10.174, 5.832], [5.175, 1.422, 14.204], [6.27, 8.581, 8.181], [0.687, 0.964, 6.57], [2.534, 9.12, 11.291], [1.28, 2.829, 9.957], [10.127, 7.461, 5.429], [1.7, 3.861, 14.424], [0.096, 8.623, 7.845], [5.405, 4.219, 6.208], [6.183, 5.503, 9.782], [1.073, 3.748, 7.398], [0.381, 2.865, 8.552], [3.674, 9.359, 5.364], [8.334, 3.22, 10.299], [3.021, 3.514, 5.535], [7.49, 9.575, 10.277], [0.8, 4.905, 5.074], [3.936, 5.646, 14.94], [4.404, 0.436, 11.857], [4.455, 0.23, 13.459], [0.868, 6.426, 5.642], [3.059, 6.664, 11.83], [1.425, 3.586, 5.823], [3.498, 0.993, 8.164], [4.831, 1.484, 5.468], [4.603, 10.494, 7.534], [7.587, -0.045, 12.74], [6.742, 6.724, 6.451], [9.913, 8.779, 6.383], [4.023, 2.496, 7.767], [3.317, 0.489, 9.656], [0.549, 7.749, 12.137], [5.377, 9.332, 13.623], [7.169, 4.246, 9.749], [6.857, 8.356, 6.695], [0.672, 5.264, 10.874], [9.897, 9.313, 14.595], [9.452, 3.434, 9.14], [7.012, 6.937, 9.987], [1.055, 6.288, 7.261], [1.872, 7.567, 11.247], [3.956, 5.323, 11.947], [1.317, 7.613, 8.151], [7.011, 9.044, 13.394], [0.813, 2.128, 5.42], [8.881, 6.31, 16.768], [2.126, 0.716, 7.312], [8.799, 3.853, 11.702], [1.149, 3.643, 12.843], [6.137, 9.443, 5.699], [7.802, 1.697, 10.576], [1.523, 7.371, 9.689], [3.851, 9.923, 10.748], [9.785, 0.037, 11.175], [3.114, 4.105, 11.303], [5.452, 5.758, 6.821], [8.218, 0.223, 11.196], [3.242, 7.932, 6.03], [4.287, 6.706, 6.215], [4.963, 8.804, 10.359], [4.372, 2.923, 6.224], [5.309, 5.519, 8.428], [1.494, 3.956, 11.194], [4.445, 5.13, 13.468], [0.5, 0.62, 16.561], [7.806, 5.283, 18.096], [2.566, 2.752, 21.766], [4.317, 4.166, 22.252], [4.292, 5.232, 18.129], [9.699, 2.86, 19.684], [4.316, 9.413, 22.265], [6.071, 5.278, 21.971], [6.014, 7.7, 19.625], [9.565, 2.748, 21.77], [0.816, 4.163, 22.252], [2.509, 7.682, 19.502], [4.472, 0.129, 16.521], [2.566, 0.026, 21.969], [9.604, 7.876, 19.692], [4.315, 8.039, 23.737], [0.782, 0.0, 18.509], [7.812, 2.79, 23.724], [4.278, 0.017, 18.596], [6.041, 6.429, 17.95], [9.567, 1.497, 23.354], [2.566, 8.0, 21.782], [4.313, 2.794, 23.722], [0.817, 9.411, 22.265], [8.203, 2.433, 15.156], [4.286, 6.637, 19.804], [0.838, 1.497, 19.809], [9.397, 0.638, 15.356], [5.955, 9.05, 18.08], [7.818, 4.164, 22.255], [0.816, 5.598, 23.782], [7.744, 9.158, 20.103], [4.317, 0.355, 23.782], [6.064, 2.753, 21.768], [6.064, 8.001, 21.782], [0.881, 3.965, 20.14], [7.784, 3.723, 20.115], [0.817, 0.354, 23.784], [0.819, 2.792, 23.722], [0.365, 3.857, 15.341], [2.567, 6.745, 23.361], [4.378, 4.024, 19.99], [7.822, 5.597, 23.785], [9.566, 0.02, 21.974], [6.068, 0.026, 21.971], [7.976, 6.6, 19.611], [7.644, 0.188, 16.376], [9.584, 9.145, 18.111], [2.492, 9.261, 18.254], [9.568, 5.276, 21.967], [9.565, 7.997, 21.78], [4.316, 5.599, 23.781], [5.954, 2.75, 19.684], [7.815, 9.411, 22.267], [6.067, 1.502, 23.352], [7.755, 7.828, 12.671], [2.532, 2.684, 19.592], [4.244, 1.516, 19.95], [2.802, 6.545, 17.794], [2.567, 1.502, 23.351], [4.37, 9.146, 20.119], [2.565, 5.278, 21.966], [2.292, 5.357, 14.847], [2.653, 3.904, 18.007], [7.786, -0.234, 18.304], [7.817, 0.352, 23.787], [9.568, 6.744, 23.361], [0.817, 8.039, 23.737], [6.068, 6.747, 23.363], [9.487, 4.085, 18.127], [7.812, 8.038, 23.738], [0.648, 6.736, 19.242], [2.749, 2.756, 14.845], [2.943, -0.108, 13.997], [9.256, 5.664, 13.709], [7.219, 8.548, 14.971], [0.722, 10.058, 12.797], [4.597, 4.755, 16.115], [4.202, 7.189, 15.213], [10.312, 1.422, 13.812], [6.23, 3.812, 17.956], [2.594, 1.21, 18.07], [9.22, 6.267, 11.581], [6.186, 2.115, 16.052], [6.226, 1.131, 18.508], [9.071, 1.184, 18.783], [0.756, 9.167, 20.16], [2.562, 0.998, 15.833], [5.347, 8.703, 15.949], [8.974, 7.361, 14.88], [0.865, 5.228, 17.288], [9.396, 3.481, 13.763]]}, "notes_on_the_results": {"known_limit": "Where our DFT code holds a lanthanide's 4f shell in the core, it uses pslibrary's PAW files with an added f projector. That projector was set by agreement with VASP, so a repeat in VASP isn't wholly independent. "}, "run_times": ["melt and quench of 2 cells with the learned potential PET-MAD, 64 runs (164 atoms): 2,451 to 6,297 s each on 4 vCPUs (AMD EPYC, Intel Xeon).", "r²SCAN relaxation in our DFT code, 128 runs (164 atoms): 128 to 1,250 s each on 16 vCPUs (AMD EPYC, Intel Xeon).", "HSE06 single point in our DFT code, 4 runs (164 atoms): 422 to 1,020 s each on 16 vCPUs (AMD EPYC, Intel Xeon)."]}